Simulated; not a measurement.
{"series": "Ions by the loss of Br from SOₙBr, in the gas", "what_changes": "the number of O ligands, n", "about": "These values are gathered from the members' own records, and the series may have further members that aren't given here. A pair of members is compared in the methods that have both. The methods disagree on it if two put it in opposite orders, each by more than any stated margin, and it's otherwise too close to tell if one is within that margin. Signs are counted likewise. A percentage is null where the mean size is within the margin. Agreement between methods doesn't show that they're right.", "quantities": [{"quantity": "the threshold at 0 K of dissociative attachment, with the electron on what is lost, in eV", "methods_and_checks": ["A threshold is the least energy that an electron has to bring for the parts at rest, with no barrier or resonance calculated, and a negative one means that the step gives out energy. Single points in PySCF, in a triple-zeta basis with diffuse functions (quadruple zeta for CCSD(T)), on ωB97X-D3(BJ) structures, with a shared spin–orbit shift and, unless the value is vertical, zero-point energy. A member may never have been made. Each ion has the lowest form that any start reached. Other isomers weren't searched for, and may lie lower. Thresholds of attachment aren't checked against measurements."], "members": [{"member": "e⁻ + SBr → S + Br⁻", "ωB97M-V": -0.73, "PBE0-D3(BJ)": -0.62, "r²SCAN-D4": -0.64, "B2GP-PLYP-D3(BJ)": -0.84, "CCSD(T)": -0.87}, {"member": "e⁻ + SOBr → SO + Br⁻", "ωB97M-V": -1.5, "PBE0-D3(BJ)": -1.35, "r²SCAN-D4": -1.36, "B2GP-PLYP-D3(BJ)": -1.54, "CCSD(T)": -1.54}, {"member": "e⁻ + SO2Br → SO2 + Br⁻", "ωB97M-V": -3.33, "PBE0-D3(BJ)": -2.94, "r²SCAN-D4": -2.86, "B2GP-PLYP-D3(BJ)": -3.26, "CCSD(T)": -3.36}], "agreement": {"margin": 0.05, "all methods": {"on_each_member's_sign": {"agree": 3, "disagree": 0}, "on_each_pair's_order": {"agree": 3, "disagree": 0}}, "PBE0-D3(BJ) against ωB97M-V": {"on_each_member's_sign": {"agree": 3, "disagree": 0}, "on_each_pair's_order": {"agree": 3, "disagree": 0}, "mean_difference": 0.217, "mean_absolute_difference_as_percent_of_the_mean_size": 11.7, "mean_absolute_difference_in_changes_between_members_as_percent_of_their_mean_size": 10.8}, "r²SCAN-D4 against ωB97M-V": {"on_each_member's_sign": {"agree": 3, "disagree": 0}, "on_each_pair's_order": {"agree": 3, "disagree": 0}, "mean_difference": 0.233, "mean_absolute_difference_as_percent_of_the_mean_size": 12.6, "mean_absolute_difference_in_changes_between_members_as_percent_of_their_mean_size": 14.6}, "B2GP-PLYP-D3(BJ) against ωB97M-V": {"on_each_member's_sign": {"agree": 3, "disagree": 0}, "on_each_pair's_order": {"agree": 3, "disagree": 0}, "mean_difference": -0.0267, "mean_absolute_difference_as_percent_of_the_mean_size": 4.0, "mean_absolute_difference_in_changes_between_members_as_percent_of_their_mean_size": 6.9}, "CCSD(T) against ωB97M-V": {"on_each_member's_sign": {"agree": 3, "disagree": 0}, "on_each_pair's_order": {"agree": 3, "disagree": 0}, "mean_difference": -0.07, "mean_absolute_difference_as_percent_of_the_mean_size": 3.8, "mean_absolute_difference_in_changes_between_members_as_percent_of_their_mean_size": 4.2}}}, {"quantity": "the threshold at 0 K of dissociative ionisation, in eV", "methods_and_checks": ["A threshold is the least energy that an electron has to bring for the parts at rest, with no barrier or resonance calculated, and a negative one means that the step gives out energy. Single points in PySCF, in a triple-zeta basis with diffuse functions (quadruple zeta for CCSD(T)), on ωB97X-D3(BJ) structures, with a shared spin–orbit shift and, unless the value is vertical, zero-point energy. A member may never have been made. Each ion has the lowest form that any start reached. Other isomers weren't searched for, and may lie lower. The check that follows covers only the members that are marked as within it. On 16 measured thresholds of dissociative ionisation (of halomethanes, three hydrides and three carbonyls), ωB97M-V is off by a mean of 0.25 eV (2.1%), which passes the limit of 3% that was set beforehand, as do its trends."], "members": [{"member": "e⁻ + SBr → S⁺ + Br + 2 e⁻", "ωB97M-V": 12.88, "PBE0-D3(BJ)": 13.04, "r²SCAN-D4": 13.06, "B2GP-PLYP-D3(BJ)": 12.66, "CCSD(T)": 12.64}, {"member": "e⁻ + SOBr → SO⁺ + Br + 2 e⁻", "ωB97M-V": 12.03, "PBE0-D3(BJ)": 12.44, "r²SCAN-D4": 12.54, "B2GP-PLYP-D3(BJ)": 12.01, "CCSD(T)": 11.97}, {"member": "e⁻ + SO2Br → SO2⁺ + Br + 2 e⁻", "ωB97M-V": 12.27, "PBE0-D3(BJ)": 12.53, "r²SCAN-D4": 12.48, "B2GP-PLYP-D3(BJ)": 12.21, "CCSD(T)": 12.2}], "agreement": {"margin": 0.05, "all methods": {"on_each_member's_sign": {"agree": 3, "disagree": 0}, "on_each_pair's_order": {"agree": 2, "disagree": 1}}, "PBE0-D3(BJ) against ωB97M-V": {"on_each_member's_sign": {"agree": 3, "disagree": 0}, "on_each_pair's_order": {"agree": 3, "disagree": 0}, "mean_difference": 0.277, "mean_absolute_difference_as_percent_of_the_mean_size": 2.2, "mean_absolute_difference_in_changes_between_members_as_percent_of_their_mean_size": 29.4}, "r²SCAN-D4 against ωB97M-V": {"on_each_member's_sign": {"agree": 3, "disagree": 0}, "on_each_pair's_order": {"agree": 2, "disagree": 1}, "mean_difference": 0.3, "mean_absolute_difference_as_percent_of_the_mean_size": 2.4, "mean_absolute_difference_in_changes_between_members_as_percent_of_their_mean_size": 38.8}, "B2GP-PLYP-D3(BJ) against ωB97M-V": {"on_each_member's_sign": {"agree": 3, "disagree": 0}, "on_each_pair's_order": {"agree": 3, "disagree": 0}, "mean_difference": -0.1, "mean_absolute_difference_as_percent_of_the_mean_size": 0.8, "mean_absolute_difference_in_changes_between_members_as_percent_of_their_mean_size": 23.5}, "CCSD(T) against ωB97M-V": {"on_each_member's_sign": {"agree": 3, "disagree": 0}, "on_each_pair's_order": {"agree": 3, "disagree": 0}, "mean_difference": -0.123, "mean_absolute_difference_as_percent_of_the_mean_size": 1.0, "mean_absolute_difference_in_changes_between_members_as_percent_of_their_mean_size": 21.2}}}, {"quantity": "the threshold at 0 K of dissociative attachment, with the electron on what remains, in eV", "methods_and_checks": ["A threshold is the least energy that an electron has to bring for the parts at rest, with no barrier or resonance calculated, and a negative one means that the step gives out energy. Single points in PySCF, in a triple-zeta basis with diffuse functions (quadruple zeta for CCSD(T)), on ωB97X-D3(BJ) structures, with a shared spin–orbit shift and, unless the value is vertical, zero-point energy. A member may never have been made. Each ion has the lowest form that any start reached. Other isomers weren't searched for, and may lie lower. Thresholds of attachment aren't checked against measurements."], "members": [{"member": "e⁻ + SBr → S⁻ + Br", "ωB97M-V": 0.37, "PBE0-D3(BJ)": 0.57, "r²SCAN-D4": 0.56, "B2GP-PLYP-D3(BJ)": 0.39, "CCSD(T)": 0.36}, {"member": "e⁻ + SOBr → SO⁻ + Br", "ωB97M-V": 0.61, "PBE0-D3(BJ)": 0.86, "r²SCAN-D4": 0.98, "B2GP-PLYP-D3(BJ)": 0.68, "CCSD(T)": 0.63}, {"member": "e⁻ + SO2Br → SO2⁻ + Br", "ωB97M-V": -1.26, "PBE0-D3(BJ)": -0.99, "r²SCAN-D4": -0.82, "B2GP-PLYP-D3(BJ)": -1.19, "CCSD(T)": -1.21}], "agreement": {"margin": 0.05, "all methods": {"on_each_member's_sign": {"agree": 3, "disagree": 0}, "on_each_pair's_order": {"agree": 3, "disagree": 0}}, "PBE0-D3(BJ) against ωB97M-V": {"on_each_member's_sign": {"agree": 3, "disagree": 0}, "on_each_pair's_order": {"agree": 3, "disagree": 0}, "mean_difference": 0.24, "mean_absolute_difference_as_percent_of_the_mean_size": 32.1, "mean_absolute_difference_in_changes_between_members_as_percent_of_their_mean_size": 3.7}, "r²SCAN-D4 against ωB97M-V": {"on_each_member's_sign": {"agree": 3, "disagree": 0}, "on_each_pair's_order": {"agree": 3, "disagree": 0}, "mean_difference": 0.333, "mean_absolute_difference_as_percent_of_the_mean_size": 44.6, "mean_absolute_difference_in_changes_between_members_as_percent_of_their_mean_size": 13.4}, "B2GP-PLYP-D3(BJ) against ωB97M-V": {"on_each_member's_sign": {"agree": 3, "disagree": 0}, "on_each_pair's_order": {"agree": 3, "disagree": 0}, "mean_difference": 0.0533, "mean_absolute_difference_as_percent_of_the_mean_size": 7.1, "mean_absolute_difference_in_changes_between_members_as_percent_of_their_mean_size": 2.7}, "CCSD(T) against ωB97M-V": {"on_each_member's_sign": {"agree": 3, "disagree": 0}, "on_each_pair's_order": {"agree": 3, "disagree": 0}, "mean_difference": 0.02, "mean_absolute_difference_as_percent_of_the_mean_size": 3.6, "mean_absolute_difference_in_changes_between_members_as_percent_of_their_mean_size": 3.2}}}]}